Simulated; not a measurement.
{"formula": "YAgTe2", "space_group": "P-42_1m", "property": "second-order optical susceptibility", "method": {"name": "r²SCAN perturbation theory to third order, for the electrons at low frequency with the ions held, on the structure from r²SCAN+rVV10", "program": "The DFT code, with our own scripts for the figures over directions", "known_error": "In our tests on CdTe, ZnGeP₂, GaAs and ZnO, whose gaps in r²SCAN are under 1.5 eV, the largest entries were 1.2, 1.2, 1.35 and 3.2 times those measured with infrared light (ZnO's by Zu et al., arXiv:2304.14532), and a smaller entry was far rougher."}, "notes": ["The response has local fields but no excitons, and keeps r²SCAN's own gap, which is about 1.1 eV on its k-mesh, though a mesh can miss the band edges.", "d is half of χ⁽²⁾, in Voigt's notation with x, y and z along a, b and c. Symmetry, and Kleinman's at low frequency, gives the entries that aren't listed, and all change sign in the inverted crystal.", "A powder's d is Kurtz and Perry's root mean square over orientations, which ignores phase matching. The largest d is a size, without its sign.", "Miller's ratio is the powder's d over the cube of the mean linear susceptibility.", "The values leave out spin–orbit coupling.", "The remaining notes are on the crystal's structure and ground state.", "r²SCAN+rVV10 puts Cu's and Ag's filled d levels too high, so such a compound's gap is typically 0.6 to 1.1 eV too narrow, and can close."], "caution": "The crystal's structure or ground state is in some doubt; see the notes after the results.", "values": {"powder_d_pm_per_V": 0.74, "largest_d_with_pump_and_harmonic_polarised_alike_pm_per_V": 1.01, "light_polarised_for_that_d": "at θ = 55° from z and φ = 45° from x", "d_pm_per_V": {"d14": -0.88}, "refractive_indices_for_light_polarised": {"across c": 3.167, "along c": 3.025}, "miller_ratio_pm_per_V": 0.001}, "structure": {"cell": {"a": 7.114, "c": 4.633}, "sites": [["Ag", "2a", 0, 0, 0], ["Y", "2c", 0, 0.5, 0.2001], ["Te", "4e", 0.2026, 0.7026, 0.7129]], "relaxed_in": "r²SCAN+rVV10", "starting_structure": "a calculated one from the Materials Project"}, "ground_state": {"method": "r²SCAN+rVV10", "program": "dft", "energy_above_hull_meV_per_atom": 2, "magnetic_order": "none"}, "notes_on_the_results": {"notes": ["The remaining notes are on the crystal's structure and ground state.", "Only estimates put some other structures of this formula higher, so one may still be lower. They rest on stored DFT results in the DFT code's r²SCAN, shifted by a fit to the scale of the DFT code's r²SCAN+rVV10. Only the shift depends on structures that a learned potential relaxed."]}, "run_times": {"this_property": ["r²SCAN DFPT Raman tensors and χ⁽²⁾ with their ground state (8 atoms, 80 k-points, 539-point k-mesh for the density and further k-points of its own for the field's response): 16 min on 16 vCPUs (AMD EPYC)."]}}